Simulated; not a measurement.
{"defect": "a vacancy of N", "place": "3.6 Å into the GaN from interface 2, the N face, (000-1), of GaN against Al₀.₅Ga₀.₅N", "stack": "Al₀.₅Ga₀.₅N on GaN(0001)", "series": ["the N vacancy in a stack of Al₀.₅Ga₀.₅N on GaN(0001), by its depth at interface 2, the N face, (000-1), of GaN against Al₀.₅Ga₀.₅N"], "model": "The clean cell has 320 atoms and is 12.7 × 11.0 Å in the plane. It repeats 13 Å of GaN and 13 Å of Al₀.₅Ga₀.₅N, with no vacuum. The cell is a coherent (0001) superlattice of 13 Å of GaN and 13 Å of Al₀.₅Ga₀.₅N, with GaN's r²SCAN lattice constant in the plane (a = 3.184 Å). The Al₀.₅Ga₀.₅N is stretched by 1.3%. An alloy is ordered, so that each site's four neighbours have their sublattice's mean composition, and its band edges differ somewhat from a random one's. The stack has no carriers to screen its interfaces' polarisation charges, so each layer has a field, and there is no electron gas. It was built from the ideal lattices, and r²SCAN relaxed its atoms and its period.", "method": "Plane-wave PAW DFT in our DFT code, with waves that fade out about a cutoff of 510 eV and end at 561, the one k-point (¼, ¼, ¼) and 0.01 eV of Gaussian smearing. The meta-GGA r²SCAN and the screened hybrid HSE06 each relaxed all the atoms, at a fixed lattice. The learned potential PET-MAD, which knows no charge, relaxed 86 starts near this site and proposed 30 forms. Rough neutral single points, and then the relaxed states' orbitals, suggested which charges could be stable with the Fermi level between about -0.2 and 3.5 eV on HSE06's scale below. No charge past ±4 was tried, nor past ±2 in a cell that differs from the clean one only by an O atom or an added H. r²SCAN relaxed the likeliest forms, and some that were built by rule, with the charge +3, +2, +1, 0, −1, −2, −3 or −4. In each charge that it held, it also relaxed any new form among the lowest two that another learned potential found from those forms and 32 or more distortions. That search had two rounds, whose starts and forms are counted together, repeats included. The second had more and other distortions, and handed up to twice as many forms to r²SCAN. HSE06 relaxed the lowest of them and further starts, with the charge +3, +2, +1, 0, −1 or −2. Each charge's lowest state was then solved again, in every functional, with a free spin and a search for lower electronic states. A charge counts only if it stays at the defect. Its periodic images are removed by this study's own solution of Komsa and Pasquarello's model, with a Gaussian charge and a fitted dipole between layers of calculated permittivity, lined up at the far atoms. As a check, HSE06 relaxed each state again in a cell of twice the area, without that search. A layer's band edges are calculated apart, in the same functional on a k-mesh, and lined up by the potential at its inner atoms. They are the bulk material's, and lack a thin layer's confinement, though a monolayer's are those of the lone sheet. A crystal's have r²SCAN's shift from spin–orbit coupling, which nothing else has, and a glass's lie in the tails of its bands. No energy has vibrations or temperature.", "known_errors": "Against 10 measured levels of dangling bonds at Si and SiC under SiO₂, HSE06 was 0.58 eV off on average (28% of the gap). That failed our check, as it did no better between like cases than predicting no change. On Si its +1/0 levels were on average 0.31 eV too low (28%), and its 0/−1 levels 0.13 eV too high (12%). On SiC those of a C adatom over a second-layer C, which may not be the measured centre, were 2.01 eV too high (62%). Against 46 measured levels of main-group defects in bulk crystals, placed in the middle of such stacks' channels, HSE06 gave a value for 43, and was 0.13 eV off on average (7% of the gap). That missed our marks, but beat predicting no change between like cases. Against 24 measured levels of transition metals placed likewise, HSE06 was 0.18 eV off on average (13% of the gap). That passed our check. Against 7 measured valence offsets of heterojunctions, HSE06 was 0.12 eV off on average (23% of their size). That missed our marks, but beat predicting no change between like cases. HSE06's isotropic hyperfine couplings were a median of 22% from 9 measured ones. That missed our marks, but beat predicting no change between like cases. A 4×4 k-mesh moved r²SCAN's formation energies of seven defects by up to 0.03 eV (about 1%) in a stack on Si that is 12 Å wide, and a Si vacancy's by 0.18 eV (about 5%) in one of 11 Å. The search for forms had one round unless the method says two, and it can miss a lower one, above all in a glass. After one round, a harder search put some charge over 0.1 eV lower in r²SCAN in 18 of 70 random defects, by 0.55 eV on average (19% of those formation energies) and up to 1.3. After two, a third round did so in 8 of 50 others, by 0.47 eV on average (23% of those formation energies) and up to 1.0. A state with fewer than two unpaired electrons had our DFT code's light search for lower electronic states, and its standard one lowered none of 180 such states. In 139 defects, VASP's r²SCAN levels on the same structures differed by 0.02 eV on average (0.8% of the first layer's HSE06 gap).", "conventions": "Edges, levels and orbitals count from each functional's own valence edge of GaN, where that layer comes nearest to the defect. A formation energy has the Fermi level there, and exchanges atoms with N₂ molecules. Atoms keep their numbers in the clean stack. The near atoms' places count from the defect's centre, with z across the layers. Each is at its periodic image nearest that, so a bond may cross the cell's edge. An IAO charge is an atom's charge in our DFT code's intrinsic atomic orbitals. A distortion includes any shift of whole layers against each other, which so small a cell can exaggerate.", "the_site_in_the_clean_stack_in_HSE06": {"atoms": [{"atom": "N41", "bonds_angstrom": ["Ga 1.944", "Ga 1.944", "Ga 1.946", "Ga 1.961"], "bond_angles_degrees": [109.1, 109.1, 109.2, 109.7, 109.7, 109.9], "iao_charge": -0.85}], "distances_between_its_neighbours_angstrom": [3.18, 3.18, 3.18, 3.18, 3.18, 3.18]}, "band_edges_eV": {"HSE06": {"GaN": {"valence": 0.0, "conduction": 3.21}, "Al₀.₅Ga₀.₅N": {"valence": -0.27, "conduction": 3.87}}, "HISS": {"GaN": {"valence": 0.0, "conduction": 4.06}, "Al₀.₅Ga₀.₅N": {"valence": -0.31, "conduction": 4.75}}, "TASK": {"GaN": {"valence": 0.0, "conduction": 3.11}, "Al₀.₅Ga₀.₅N": {"valence": -0.28, "conduction": 3.89}}, "r²SCAN": {"GaN": {"valence": 0.0, "conduction": 2.36}, "Al₀.₅Ga₀.₅N": {"valence": -0.27, "conduction": 3.08}}, "G₀W₀ from HSE06, in the bulk crystal, on HSE06's scale, with no like correction to the defect's levels": {"known_error": "G₀W₀'s edges aren't shown to be better than the hybrids'. It has no vertex terms or vibrations, its gap of Si is 1.41 eV, or 26% over the 1.12 measured at room temperature, and a start from r²SCAN made seven crystals' gaps 6 to 15% narrower.", "GaN": {"valence": -0.8, "conduction": 3.11}, "Al₀.₅Ga₀.₅N": {"valence": -1.14, "conduction": 3.85}}}, "lowest held charges as the Fermi level rises through the gap of GaN": {"HSE06": ["+3", "+1", "0", "−1"], "HISS": ["+3", "+1", "0", "−1"], "TASK": ["+1", "0", "−1"], "r²SCAN": ["+1"]}, "charge_transition_levels": [{"charges": "+3/+2", "eV": {"HSE06": 0.55, "HISS": 0.94, "TASK": 0.06, "r²SCAN": -0.05}, "against GaN": {"in the gap": ["HSE06", "HISS", "TASK"], "under the valence edge": ["r²SCAN"]}, "in_HSE06": {"both_charges_can_be_the_lowest": false, "mass_weighted_distortion_angstrom_root_u": 4.0, "from the edges of GaN, eV": {"over_valence": 0.55, "under_conduction": 2.67}, "from the edges of Al₀.₅Ga₀.₅N, eV": {"over_valence": 0.82, "under_conduction": 3.33}, "at the fixed atoms of charge +3": {"vertical_level_eV": 1.51, "relaxation_energy_eV": 0.97}, "at the fixed atoms of charge +2": {"vertical_level_eV": -0.35, "relaxation_energy_eV": 0.9}, "eV in a cell of twice the area": 0.52}}, {"charges": "+3/+1", "eV": {"HSE06": 0.49, "HISS": 0.9, "TASK": -0.03, "r²SCAN": -0.08}, "against GaN": {"in the gap": ["HSE06", "HISS"], "under the valence edge": ["TASK", "r²SCAN"]}, "in_HSE06": {"both_charges_can_be_the_lowest": true, "mass_weighted_distortion_angstrom_root_u": 7.7, "from the edges of GaN, eV": {"over_valence": 0.49, "under_conduction": 2.72}, "from the edges of Al₀.₅Ga₀.₅N, eV": {"over_valence": 0.76, "under_conduction": 3.39}, "eV in a cell of twice the area": 0.47}}, {"charges": "+2/+1", "eV": {"HSE06": 0.43, "HISS": 0.86, "TASK": -0.13, "r²SCAN": -0.11}, "against GaN": {"in the gap": ["HSE06", "HISS"], "under the valence edge": ["TASK", "r²SCAN"]}, "in_HSE06": {"both_charges_can_be_the_lowest": false, "mass_weighted_distortion_angstrom_root_u": 3.8, "from the edges of GaN, eV": {"over_valence": 0.43, "under_conduction": 2.78}, "from the edges of Al₀.₅Ga₀.₅N, eV": {"over_valence": 0.7, "under_conduction": 3.45}, "at the fixed atoms of charge +2": {"vertical_level_eV": 1.39, "relaxation_energy_eV": 0.96}, "at the fixed atoms of charge +1": {"vertical_level_eV": -0.42, "relaxation_energy_eV": 0.84}, "eV in a cell of twice the area": 0.41}}, {"charges": "+1/0", "eV": {"HSE06": 3.11, "HISS": 3.6, "TASK": 2.68, "r²SCAN": 2.44}, "against GaN": {"in the gap": ["HSE06", "HISS", "TASK"], "over the conduction edge": ["r²SCAN"]}, "in_HSE06": {"both_charges_can_be_the_lowest": true, "mass_weighted_distortion_angstrom_root_u": 3.3, "from the edges of GaN, eV": {"over_valence": 3.11, "under_conduction": 0.1}, "from the edges of Al₀.₅Ga₀.₅N, eV": {"over_valence": 3.38, "under_conduction": 0.77}, "at the fixed atoms of charge +1": {"vertical_level_eV": 3.71, "relaxation_energy_eV": 0.6}, "at the fixed atoms of charge 0": {"vertical_level_eV": 2.26, "relaxation_energy_eV": 0.85}, "eV in a cell of twice the area": 3.1}}, {"charges": "0/−1", "eV": {"HSE06": 3.17, "HISS": 3.66, "TASK": 2.73, "r²SCAN": 2.6}, "against GaN": {"in the gap": ["HSE06", "HISS", "TASK"], "over the conduction edge": ["r²SCAN"]}, "in_HSE06": {"both_charges_can_be_the_lowest": true, "mass_weighted_distortion_angstrom_root_u": 3.0, "from the edges of GaN, eV": {"over_valence": 3.17, "under_conduction": 0.04}, "from the edges of Al₀.₅Ga₀.₅N, eV": {"over_valence": 3.45, "under_conduction": 0.7}, "at the fixed atoms of charge 0": {"vertical_level_eV": 3.9, "relaxation_energy_eV": 0.73}, "at the fixed atoms of charge −1": {"vertical_level_eV": 2.38, "relaxation_energy_eV": 0.79}, "eV in a cell of twice the area": 3.18}}], "U = E(q+1) + E(q−1) − 2E(q), in eV, by q": {"+2": {"HSE06": -0.12, "HISS": -0.09, "TASK": -0.19, "r²SCAN": -0.06}, "+1": {"HSE06": 2.68, "HISS": 2.75, "TASK": 2.81, "r²SCAN": 2.55}, "0": {"HSE06": 0.06, "HISS": 0.05, "TASK": 0.05, "r²SCAN": 0.16}}, "charge_states": [{"charge": "+3", "formation_energy_eV": {"HSE06": 0.11, "HISS": -0.69, "r²SCAN": 2.01}, "in_HSE06": {"net_spin_moment_mu_B": 0, "atoms": [{"atom": "Ga53", "bonds_angstrom": {"N33": 1.859, "N48": 1.862, "N69": 1.869}, "bond_angles_degrees": [118.1, 118.4, 119.0], "iao_charge": 0.89, "iao_charge_in_the_clean_stack": 0.85}, {"atom": "Ga49", "bonds_angstrom": {"N37": 1.86, "N45": 1.861, "N65": 1.869}, "bond_angles_degrees": [118.1, 118.5, 118.8], "iao_charge": 0.89, "iao_charge_in_the_clean_stack": 0.85}, {"atom": "Ga62", "bonds_angstrom": {"N34": 1.86, "N39": 1.862, "N78": 1.87}, "bond_angles_degrees": [118.0, 118.0, 119.3], "iao_charge": 0.89, "iao_charge_in_the_clean_stack": 0.86}, {"atom": "Ga25", "bonds_angstrom": {"N14": 1.872, "N5": 1.876, "N1": 1.876}, "bond_angles_degrees": [119.9, 119.9, 120.0], "iao_charge": 0.88, "iao_charge_in_the_clean_stack": 0.85}], "distances_across_the_defect_angstrom": {"Ga53–Ga62": 3.87, "Ga49–Ga62": 3.87, "Ga53–Ga49": 3.88, "Ga49–Ga25": 4.03, "Ga53–Ga25": 4.03, "Ga62–Ga25": 4.03}, "largest_move_of_a_host_atom_angstrom": {"within 5 Å": 0.62, "beyond": 0.04}, "localised_orbitals": [{"eV": 1.41, "spin": "both", "filling": 0.0, "share_on_the_near_atoms": 0.85, "largest_shares": {"Ga49": 0.16, "Ga53": 0.16, "Ga62": 0.16, "Ga25": 0.07}}, {"eV": 3.77, "spin": "both", "filling": 0.0, "share_on_the_near_atoms": 0.48, "largest_shares": {"Ga53": 0.11, "Ga49": 0.07, "Ga62": 0.06, "N33": 0.03}}, {"eV": 3.88, "spin": "both", "filling": 0.0, "share_on_the_near_atoms": 0.58, "largest_shares": {"Ga49": 0.14, "Ga62": 0.14, "N39": 0.04, "N37": 0.04}}], "included_correction_for_periodic_images_eV": 0.82, "near_atoms_angstrom": {"Ga49": [0.0, -2.24, 0.77], "Ga53": [-1.93, 1.12, 0.77], "Ga62": [1.94, 1.12, 0.77], "Ga25": [0.0, 0.0, -2.58], "N33": [-3.18, -0.01, -0.02], "N69": [-1.59, 0.93, 2.6], "N65": [0.0, -1.84, 2.6], "N37": [-1.6, -2.76, -0.02], "N78": [1.6, 0.92, 2.6], "N45": [1.6, -2.76, -0.02], "N34": [3.19, -0.01, -0.01], "N48": [-1.59, 2.77, -0.02], "N14": [1.62, 0.93, -2.59], "N39": [1.59, 2.78, -0.01], "Ga89": [0.0, 0.0, 3.24], "N5": [-1.62, 0.94, -2.65], "N1": [0.0, -1.88, -2.65]}}, "change of HSE06's formation energy in a cell of twice the area, eV": 0.05}, {"charge": "+2", "formation_energy_eV": {"HSE06": 0.66, "HISS": 0.25, "r²SCAN": 1.95}, "in_HSE06": {"net_spin_moment_mu_B": 1, "atoms": [{"atom": "Ga53", "bonds_angstrom": {"N33": 1.892, "N48": 1.894, "N69": 1.9}, "bond_angles_degrees": [114.4, 114.6, 114.6], "iao_charge": 0.77, "iao_charge_in_the_clean_stack": 0.85}, {"atom": "Ga49", "bonds_angstrom": {"N37": 1.892, "N45": 1.894, "N65": 1.9}, "bond_angles_degrees": [114.3, 114.5, 114.7], "iao_charge": 0.77, "iao_charge_in_the_clean_stack": 0.85}, {"atom": "Ga62", "bonds_angstrom": {"N34": 1.892, "N39": 1.894, "N78": 1.9}, "bond_angles_degrees": [114.3, 114.4, 115.0], "iao_charge": 0.78, "iao_charge_in_the_clean_stack": 0.86}, {"atom": "Ga25", "bonds_angstrom": {"N14": 1.878, "N5": 1.882, "N1": 1.882}, "bond_angles_degrees": [117.9, 118.1, 118.1], "iao_charge": 0.84, "iao_charge_in_the_clean_stack": 0.85}], "distances_across_the_defect_angstrom": {"Ga53–Ga49": 3.5, "Ga49–Ga62": 3.5, "Ga53–Ga62": 3.5, "Ga49–Ga25": 3.66, "Ga53–Ga25": 3.66, "Ga62–Ga25": 3.67}, "largest_move_of_a_host_atom_angstrom": {"within 5 Å": 0.39, "beyond": 0.04}, "hirshfeld_spins": {"Ga49": 0.16, "Ga53": 0.16, "Ga62": 0.15, "Ga25": 0.08}, "hyperfine_couplings_MHz": [{"atom": "Ga49", "isotope": "Ga-69", "isotropic": 83.3, "principal_values": [51.9, 52.1, 146.0]}, {"atom": "Ga53", "isotope": "Ga-69", "isotropic": 82.3, "principal_values": [50.9, 51.0, 144.8]}, {"atom": "Ga62", "isotope": "Ga-69", "isotropic": 79.5, "principal_values": [49.0, 49.1, 140.5]}, {"atom": "Ga25", "isotope": "Ga-69", "isotropic": -29.6, "principal_values": [-41.6, -41.5, -5.6]}], "localised_orbitals": [{"eV": -0.15, "spin": "up", "filling": 1.0, "share_on_the_near_atoms": 0.82, "largest_shares": {"Ga49": 0.14, "Ga53": 0.14, "Ga62": 0.14, "Ga25": 0.07}}, {"eV": 1.23, "spin": "down", "filling": 0.0, "share_on_the_near_atoms": 0.85, "largest_shares": {"Ga49": 0.15, "Ga53": 0.15, "Ga62": 0.15, "Ga25": 0.09}}, {"eV": 3.33, "spin": "up", "filling": 0.0, "share_on_the_near_atoms": 0.44, "largest_shares": {"Ga62": 0.12, "Ga49": 0.09, "N39": 0.03, "N37": 0.03}}, {"eV": 3.5, "spin": "up", "filling": 0.0, "share_on_the_near_atoms": 0.75, "largest_shares": {"Ga53": 0.25, "Ga49": 0.13, "Ga62": 0.07, "N48": 0.06}}], "included_correction_for_periodic_images_eV": 0.38, "near_atoms_angstrom": {"Ga49": [0.0, -2.02, 0.71], "Ga53": [-1.75, 1.01, 0.71], "Ga62": [1.76, 1.02, 0.71], "Ga25": [0.0, 0.0, -2.35], "N37": [-1.59, -2.74, -0.01], "N33": [-3.17, 0.0, -0.01], "N45": [1.6, -2.75, -0.01], "N48": [-1.58, 2.76, -0.01], "N14": [1.61, 0.93, -2.58], "N65": [0.0, -1.83, 2.6], "N69": [-1.59, 0.92, 2.6], "N34": [3.18, 0.0, -0.01], "N78": [1.59, 0.92, 2.6], "N39": [1.59, 2.76, 0.0], "N1": [0.0, -1.86, -2.63], "N5": [-1.61, 0.93, -2.63], "Ga89": [0.0, 0.0, 3.24]}}, "change of HSE06's formation energy in a cell of twice the area, eV": 0.03}, {"charge": "+1", "formation_energy_eV": {"HSE06": 1.09, "HISS": 1.11, "r²SCAN": 1.84}, "in_HSE06": {"net_spin_moment_mu_B": 0, "atoms": [{"atom": "Ga53", "bonds_angstrom": {"N33": 1.929, "N48": 1.931, "N69": 1.938}, "bond_angles_degrees": [109.8, 110.0, 110.1], "iao_charge": 0.68, "iao_charge_in_the_clean_stack": 0.85}, {"atom": "Ga49", "bonds_angstrom": {"N37": 1.929, "N45": 1.931, "N65": 1.938}, "bond_angles_degrees": [109.7, 109.9, 110.0], "iao_charge": 0.68, "iao_charge_in_the_clean_stack": 0.85}, {"atom": "Ga62", "bonds_angstrom": {"N34": 1.929, "N39": 1.929, "N78": 1.937}, "bond_angles_degrees": [109.8, 109.8, 110.5], "iao_charge": 0.69, "iao_charge_in_the_clean_stack": 0.86}, {"atom": "Ga25", "bonds_angstrom": {"N14": 1.907, "N1": 1.911, "N5": 1.911}, "bond_angles_degrees": [112.9, 113.3, 113.3], "iao_charge": 0.76, "iao_charge_in_the_clean_stack": 0.85}], "distances_across_the_defect_angstrom": {"Ga53–Ga49": 3.19, "Ga49–Ga62": 3.19, "Ga53–Ga62": 3.19, "Ga49–Ga25": 3.29, "Ga53–Ga25": 3.29, "Ga62–Ga25": 3.3}, "largest_move_of_a_host_atom_angstrom": {"within 5 Å": 0.12, "beyond": 0.01}, "localised_orbitals": [{"eV": -0.21, "spin": "both", "filling": 1.0, "share_on_the_near_atoms": 0.76, "largest_shares": {"Ga49": 0.12, "Ga53": 0.12, "Ga62": 0.11, "Ga25": 0.09}}, {"eV": 3.55, "spin": "both", "filling": 0.0, "share_on_the_near_atoms": 0.45, "largest_shares": {"Ga62": 0.12, "Ga49": 0.07, "Ga25": 0.06, "Ga53": 0.04}}, {"eV": 3.68, "spin": "both", "filling": 0.0, "share_on_the_near_atoms": 0.73, "largest_shares": {"Ga25": 0.22, "Ga49": 0.1, "Ga62": 0.08, "Ga53": 0.05}}, {"eV": 3.73, "spin": "both", "filling": 0.0, "share_on_the_near_atoms": 0.75, "largest_shares": {"Ga53": 0.24, "Ga49": 0.12, "Ga62": 0.07, "N48": 0.05}}], "included_correction_for_periodic_images_eV": 0.1, "near_atoms_angstrom": {"Ga49": [0.0, -1.84, 0.65], "Ga53": [-1.59, 0.92, 0.65], "Ga62": [1.6, 0.93, 0.65], "Ga25": [0.0, 0.0, -2.08], "N14": [1.6, 0.92, -2.56], "N37": [-1.58, -2.73, 0.0], "N33": [-3.16, 0.0, 0.0], "N45": [1.58, -2.73, -0.01], "N48": [-1.58, 2.74, -0.01], "N65": [0.0, -1.82, 2.58], "N69": [-1.58, 0.92, 2.58], "N78": [1.59, 0.92, 2.58], "N39": [1.58, 2.74, 0.0], "N34": [3.17, 0.0, 0.0], "N1": [0.0, -1.84, -2.61], "N5": [-1.59, 0.92, -2.61], "Ga89": [0.0, 0.0, 3.25]}}, "change of HSE06's formation energy in a cell of twice the area, eV": 0.01}, {"charge": "0", "formation_energy_eV": {"HSE06": 4.19, "HISS": 4.71, "r²SCAN": 4.28}, "in_HSE06": {"net_spin_moment_mu_B": 1, "atoms": [{"atom": "Ga53", "bonds_angstrom": {"N33": 1.944, "N48": 1.948, "N69": 2.007}, "bond_angles_degrees": [105.5, 105.7, 110.4], "iao_charge": 0.62, "iao_charge_in_the_clean_stack": 0.85}, {"atom": "Ga49", "bonds_angstrom": {"N45": 1.95, "N65": 1.959, "N37": 1.993}, "bond_angles_degrees": [105.3, 105.6, 111.3], "iao_charge": 0.62, "iao_charge_in_the_clean_stack": 0.85}, {"atom": "Ga62", "bonds_angstrom": {"N34": 1.948, "N78": 1.96, "N39": 1.996}, "bond_angles_degrees": [105.2, 106.0, 111.0], "iao_charge": 0.62, "iao_charge_in_the_clean_stack": 0.86}, {"atom": "Ga25", "bonds_angstrom": {"N5": 1.948, "N14": 1.961, "N1": 1.968}, "bond_angles_degrees": [105.0, 110.8, 111.0], "iao_charge": 0.63, "iao_charge_in_the_clean_stack": 0.85}], "distances_across_the_defect_angstrom": {"Ga49–Ga62": 2.92, "Ga53–Ga25": 2.95, "Ga53–Ga62": 3.13, "Ga53–Ga49": 3.13, "Ga49–Ga25": 3.19, "Ga62–Ga25": 3.2}, "largest_move_of_a_host_atom_angstrom": {"within 5 Å": 0.15, "beyond": 0.03}, "hirshfeld_spins": {"Ga25": 0.16, "Ga62": 0.14, "Ga49": 0.13, "Ga53": 0.12}, "hyperfine_couplings_MHz": [{"atom": "Ga25", "isotope": "Ga-69", "isotropic": 884.9, "principal_values": [843.7, 847.5, 963.4]}, {"atom": "Ga62", "isotope": "Ga-69", "isotropic": 728.9, "principal_values": [694.8, 695.8, 796.2]}, {"atom": "Ga49", "isotope": "Ga-69", "isotropic": 680.4, "principal_values": [647.4, 648.0, 745.9]}, {"atom": "Ga53", "isotope": "Ga-69", "isotropic": 564.0, "principal_values": [535.6, 536.3, 620.0]}], "localised_orbitals": [{"eV": 0.01, "spin": "down", "filling": 1.0, "share_on_the_near_atoms": 0.75, "largest_shares": {"Ga53": 0.11, "Ga49": 0.11, "Ga62": 0.1, "Ga25": 0.09}}, {"eV": 2.5, "spin": "up", "filling": 1.0, "share_on_the_near_atoms": 0.85, "largest_shares": {"Ga25": 0.15, "Ga62": 0.14, "Ga49": 0.13, "Ga53": 0.12}}, {"eV": 3.76, "spin": "down", "filling": 0.0, "share_on_the_near_atoms": 0.72, "largest_shares": {"Ga25": 0.14, "Ga62": 0.12, "Ga49": 0.1, "Ga53": 0.1}}, {"eV": 4.11, "spin": "up", "filling": 0.0, "share_on_the_near_atoms": 0.62, "largest_shares": {"Ga53": 0.14, "Ga25": 0.11, "Ga62": 0.06, "Ga49": 0.06}}, {"eV": 4.2, "spin": "down", "filling": 0.0, "share_on_the_near_atoms": 0.49, "largest_shares": {"Ga53": 0.11, "Ga25": 0.07, "Ga62": 0.06, "Ga49": 0.06}}], "included_correction_for_periodic_images_eV": 0.0, "near_atoms_angstrom": {"Ga53": [-1.54, 0.9, 0.51], "Ga49": [0.12, -1.75, 0.68], "Ga62": [1.58, 0.78, 0.68], "Ga25": [-0.11, 0.06, -1.94], "N69": [-1.55, 0.9, 2.51], "N37": [-1.51, -2.69, 0.03], "N39": [1.57, 2.67, 0.03], "N14": [1.55, 0.91, -2.54], "N1": [0.0, -1.8, -2.59], "N33": [-3.19, 0.0, -0.02], "N48": [-1.59, 2.77, -0.02], "N34": [3.22, -0.02, 0.01], "N45": [1.63, -2.78, 0.0], "N65": [0.02, -1.85, 2.64], "N78": [1.62, 0.92, 2.64], "Ga89": [0.02, -0.01, 3.24], "N5": [-1.67, 0.96, -2.68]}}, "change of HSE06's formation energy in a cell of twice the area, eV": 0.0}, {"charge": "−1", "formation_energy_eV": {"HSE06": 7.36, "HISS": 8.37, "r²SCAN": 6.88}, "in_HSE06": {"net_spin_moment_mu_B": 0, "atoms": [{"atom": "Ga53", "bonds_angstrom": {"N33": 1.965, "N48": 1.971, "N69": 2.105, "Ga25": 2.669}, "bond_angles_degrees": [97.8, 98.2, 100.9, 101.3, 110.1, 146.3], "iao_charge": 0.55, "iao_charge_in_the_clean_stack": 0.85}, {"atom": "Ga49", "bonds_angstrom": {"N45": 1.973, "N65": 1.985, "N37": 2.075, "Ga62": 2.663}, "bond_angles_degrees": [98.0, 98.2, 101.0, 101.6, 111.9, 145.0], "iao_charge": 0.54, "iao_charge_in_the_clean_stack": 0.85}, {"atom": "Ga62", "bonds_angstrom": {"N34": 1.968, "N78": 1.986, "N39": 2.084, "Ga49": 2.663}, "bond_angles_degrees": [97.7, 98.2, 100.7, 101.8, 111.5, 145.5], "iao_charge": 0.54, "iao_charge_in_the_clean_stack": 0.86}, {"atom": "Ga25", "bonds_angstrom": {"N5": 1.982, "N14": 2.011, "N1": 2.024, "Ga53": 2.669}, "bond_angles_degrees": [82.4, 99.0, 109.1, 109.4, 125.9, 127.6], "iao_charge": 0.54, "iao_charge_in_the_clean_stack": 0.85}], "distances_across_the_defect_angstrom": {"Ga49–Ga62": 2.66, "Ga53–Ga25": 2.67, "Ga53–Ga62": 3.08, "Ga53–Ga49": 3.1, "Ga62–Ga25": 3.15, "Ga49–Ga25": 3.15}, "new_bonds_angstrom": {"Ga25–Ga53": 2.67, "Ga49–Ga62": 2.66}, "largest_move_of_a_host_atom_angstrom": {"within 5 Å": 0.3, "beyond": 0.07}, "localised_orbitals": [{"eV": 2.62, "spin": "both", "filling": 1.0, "share_on_the_near_atoms": 0.85, "largest_shares": {"Ga25": 0.14, "Ga49": 0.13, "Ga62": 0.13, "Ga53": 0.12}}, {"eV": 4.74, "spin": "both", "filling": 0.0, "share_on_the_near_atoms": 0.55, "largest_shares": {"Ga53": 0.11, "Ga25": 0.09, "Ga62": 0.07, "Ga49": 0.06}}, {"eV": 4.96, "spin": "both", "filling": 0.0, "share_on_the_near_atoms": 0.41, "largest_shares": {"Ga49": 0.07, "Ga62": 0.06, "Ga53": 0.06, "Ga25": 0.05}}], "included_correction_for_periodic_images_eV": 0.08, "near_atoms_angstrom": {"Ga53": [-1.5, 0.88, 0.36], "Ga62": [1.55, 0.64, 0.72], "Ga49": [0.23, -1.67, 0.72], "Ga25": [-0.2, 0.11, -1.84], "N69": [-1.52, 0.89, 2.46], "N37": [-1.47, -2.66, 0.05], "N39": [1.56, 2.61, 0.05], "N14": [1.52, 0.9, -2.53], "N1": [-0.01, -1.76, -2.58], "N33": [-3.22, 0.0, -0.03], "Ga89": [0.03, -0.02, 3.22], "N48": [-1.62, 2.8, -0.04], "N34": [3.26, -0.04, 0.01], "N45": [1.67, -2.82, 0.0], "N65": [0.03, -1.88, 2.69], "N78": [1.64, 0.91, 2.69], "N5": [-1.73, 1.0, -2.74]}}, "change of HSE06's formation energy in a cell of twice the area, eV": 0.01, "higher_forms_without_the_electronic_search": {"r²SCAN": [{"eV_higher": 0.04, "net_spin_moment_mu_B": 0, "new_bonds_angstrom": {"Ga25–Ga62": 2.67, "Ga49–Ga53": 2.65}}]}}], "to_add_to_HSE06's_formation_energies_eV": {"with N from GaN that is in equilibrium with the element Ga": -1.12}, "charges_tried_and_not_held": {"HSE06": {"−2": "an electron lay in the stack's own empty states, wholly or in part"}, "r²SCAN": {"−2": "an electron lay in the stack's own empty states, wholly or in part", "−3": "an electron lay in the stack's own empty states, wholly or in part", "−4": "an electron lay in the stack's own empty states, wholly or in part"}}, "agreement_of_the_functionals": {"formation_energies_of_one_sign": "4 of 5"}, "run_times": ["r²SCAN relaxation in our DFT code, 15 runs (319 to 320 atoms): 85 to 968 s each on 16 vCPUs (AMD EPYC, AMD EPYC 9755, Intel Xeon, Intel Xeon 6975P-C).", "search of the defect's forms with the learned potential PET-MAD, 2 runs (319 atoms): 218 to 285 s each on 16 vCPUs (AMD EPYC).", "r²SCAN single point with a search for lower states in our DFT code, 6 runs (319 to 320 atoms): 108 to 430 s each on 32 vCPUs (AMD EPYC, Intel Xeon).", "r²SCAN rough single points on the proposed forms in our DFT code, 4 runs (319 atoms): 228 to 283 s each on 16 vCPUs (AMD EPYC, Intel Xeon).", "r²SCAN relaxation in our DFT code, 14 runs (319 atoms): 192 to 561 s each on 32 vCPUs (AMD EPYC, AMD EPYC 9755, Intel Xeon).", "relaxations with a learned potential, and not DFT, 10 runs (319 atoms): 7 to 16 s each on one shared H100.", "HSE06 relaxation in our DFT code, 7 runs (319 to 320 atoms): 271 to 1,452 s each on 32 vCPUs (AMD EPYC, Intel Xeon).", "HSE06 single point with a search for lower states in our DFT code (320 atoms): 49 s on one H200.", "HSE06 single point with a search for lower states in our DFT code, 13 runs (319 atoms): 48 to 89 s each on one H100.", "HISS single point with a search for lower states in our DFT code, 5 runs (319 atoms): 61 to 82 s each on one H100.", "HISS single point with a search for lower states in our DFT code (320 atoms): 75 s on one H200.", "TASK single point with a search for lower states in our DFT code, 5 runs (319 atoms): 16 to 20 s each on one H100.", "TASK single point with a search for lower states in our DFT code (320 atoms): 121 s on 32 vCPUs (AMD EPYC).", "HSE06 relaxation in our DFT code (640 atoms): 41 s on one H200.", "HSE06 relaxation in our DFT code, 5 runs (639 atoms): 43 to 104 s each on one H100."]}